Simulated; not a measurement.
{"formula": "Y6CuSe5", "space_group": "C2/m", "property": "Bader charges", "method": {"name": "r²SCAN, with Bader's analysis of the density", "program": "our DFT code", "known_error": "In our tests on over 100 crystals, our DFT code's and VASP's mean charges of an element differed by 0.01 e in the median, and by about 0.3 e at most, in perchlorates, where our DFT code's match a calculation with all the electrons."}, "notes": ["A Bader charge is not an oxidation state: in a salt it's usually smaller, and in an alloy it also counts how the atoms share the space.", "Our own script averages the atoms' charges, and gives any maximum of the density on a bond between two like atoms of a non-metal or metalloid to those atoms.", "Electrons between the atoms, as in an electride, count as an atom's unless the density has a maximum there."], "values": {"mean_charges_e": {"Y": 1.7, "Cu": -2.39, "Se": -1.57}, "mean_basin_volumes_Å3": {"Y": 16.3, "Cu": 31.6, "Se": 31.9}}, "structure": {"cell": {"a": 7.088, "b": 12.236, "c": 7.067, "beta": 109.45}, "sites": [["Y", "4i", 0.2361, 0, 0.759], ["Y", "8j", 0.2371, 0.1584, 0.2377], ["Cu", "2a", 0, 0, 0], ["Se", "2d", 0, 0.5, 0.5], ["Se", "4g", 0, 0.3346, 0], ["Se", "4h", 0, 0.1743, 0.5]], "relaxed_in": "r²SCAN", "starting_structure": "a calculated one from the Alexandria database"}, "ground_state": {"method": "r²SCAN", "program": "our DFT code", "energy_above_hull_meV_per_atom": 0, "magnetic_order": "none"}, "run_times": {"this_property": ["Our DFT code, r²SCAN single point with Bader charges (12 atoms, 288 k-points): 22 s on 16 vCPUs (AMD EPYC)."]}}